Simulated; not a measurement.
{"formula": "Hf4Nb2Al3C3", "space_group": "C2/c", "property": "relaxed structure and formation energy", "method": {"name": "r²SCAN", "program": "dft", "known_error": "On alloys and other crystals with few anions or none in our tests, it missed measured formation enthalpies by 0.05 eV per atom and volumes by 1.5% on average. Its competing phases and elements may have used any of our builds. Put on one zero, their energies agreed within 0.13 meV per atom in nine of ten, but about one magnetic run in fifty ended in another state."}, "notes": ["A learned potential took the relaxation's first steps, and DFT finished it. No distortion of lower symmetry was looked for, except any that an order of spins or orbitals brings, so the crystal may be unstable against one.", "The values with spin–orbit coupling rest on a further run, with no atom moved. All the others leave it out.", "The hull is built from a list of measured and predicted phases of these elements, in the same method. Most of those were relaxed by a learned potential and then loosely by DFT, which in a few left the potential's cell as it was.", "In our tests the cohesive energies of 22 transition metals missed by 0.4 eV per atom on average, and a compound carries its elements' errors in proportion.", "The states at the Fermi level are averaged over about 0.1 eV.", "A label such as Hf1 counts that element's sites, in the structure's order.", "The formation energy is relative to hcp Hf, bcc Nb, fcc Al and graphite.", "Our list of phases has no other structure of this formula, so none was compared."], "values": {"formation_energy_eV_per_atom": -0.727, "energy_above_hull_meV_per_atom": 44, "cohesive_energy_eV_per_atom": 6.72, "band_gap_eV": 0.0, "states_at_fermi_level_per_eV_per_atom": 0.32, "unenhanced_sommerfeld_coefficient_mJ_per_K2_per_mol_of_atoms": 0.76, "density_g_per_cm3": 8.92, "volume_Å3_per_atom": 15.77, "magnetic_order": "none", "formation_energy_with_spin_orbit_eV_per_atom": -0.729, "band_gap_with_spin_orbit_eV": 0.0, "states_at_fermi_level_with_spin_orbit_per_eV_per_atom": 0.32, "dimensions_of_bonding": 3, "is_polar": false, "nearest_neighbours_Å": {"Nb–C": 2.18, "Hf–C": 2.25, "Nb–Al": 2.91}, "neighbours": {"Hf1 and Hf2": "3 C at 2.25 to 2.27 Å, 3 Al at 2.96 to 2.97 Å, 4 Nb at 3.08 to 3.23 Å and 5 Hf at 3.17 to 3.23 Å", "Nb": "3 C (1 at 2.18 and 2 at 2.19 Å), 3 Al at 2.91 Å, 1 Nb at 2.99 Å and 8 Hf at 3.08 to 3.23 Å", "Al1 and Al2": "2 Nb at 2.91 Å, 2 Al at 2.93 Å and 4 Hf at 2.96 to 2.97 Å", "C1": "2 Nb at 2.18 Å and 4 Hf (2 at 2.26 and 2 at 2.27 Å) [CNb₂Hf₄ octahedron]", "C2": "2 Nb at 2.19 Å and 4 Hf (2 at 2.25 and 2 at 2.27 Å) [CNb₂Hf₄ octahedron, angles 86 to 93°]"}, "lowest_mixture_of_other_formulas": [{"formula": "Hf6C5", "space_group": "C2/m", "share_of_atoms": 0.55, "formation_energy_eV_per_atom": -1.04, "structure_is_from": "Alexandria"}, {"formula": "NbAl3", "space_group": "I4/mmm", "share_of_atoms": 0.213, "formation_energy_eV_per_atom": -0.481, "structure_is_from": "the Materials Project"}, {"formula": "Nb2Al", "space_group": "P4_2/mnm", "share_of_atoms": 0.12, "formation_energy_eV_per_atom": -0.349, "structure_is_from": "the Materials Project"}, {"formula": "Hf2Nb2Al3", "space_group": "P6/mmm", "share_of_atoms": 0.117, "formation_energy_eV_per_atom": -0.462, "structure_is_by_analogy": true}], "energy_above_that_mixture_meV_per_atom": 44}, "structure": {"cell": {"a": 9.627, "b": 5.561, "c": 14.499, "beta": 102.78}, "sites": [["Hf", "8f", 0.1139, 0.0809, 0.0915], ["Hf", "8f", 0.2183, 0.0845, 0.4085], ["Nb", "8f", 0.0569, 0.4158, 0.9175], ["Al", "4e", 0, 0.8875, 0.25], ["Al", "8f", 0.152, 0.4312, 0.2493], ["C", "4c", 0.25, 0.25, 0], ["C", "8f", 0.0829, 0.251, 0.5]], "relaxed_in": "r²SCAN", "before_relaxation": {"source": "a calculated one from the Open Quantum Materials Database", "space_group": "C2/c", "cell": {"a": 9.656, "b": 5.581, "c": 14.542, "beta": 102.81}, "sites": [["Hf", "8f", 0.114, 0.081, 0.0912], ["Hf", "8f", 0.2183, 0.0843, 0.4087], ["Nb", "8f", 0.0567, 0.416, 0.9171], ["Al", "4e", 0, 0.887, 0.25], ["Al", "8f", 0.1523, 0.4297, 0.2492], ["C", "4c", 0.25, 0.25, 0], ["C", "8f", 0.0831, 0.2502, 0.5001]]}}, "notes_on_the_results": {"notes": ["Through its 3 C, each Hf shares edges with 2 Hf and 1 Nb, and corners with 5 Hf (Hf–C–Hf 90 to 180°) and 4 Nb. Through its 3 C, Nb shares edges with 2 Hf and 1 Nb, and corners with 8 Hf and 1 Nb (Nb–C–Nb 180°). That count leaves out Al.", "No lower state came from starting with parallel or opposed spins."]}, "run_times": {"relaxation_and_ground_state": ["The learned potential PET-MAD, first guess at the structure, which DFT may not use (24 atoms): 9 s on 4 vCPUs (AMD EPYC).", "r²SCAN single point (24 atoms, 24 k-points, spin-polarised): 62 s on 4 vCPUs (Intel Xeon).", "r²SCAN single point, 10 runs: from 11 s (24 atoms, 96 k-points, light settings) to 51 s (48 atoms, 48 k-points, spin-polarised, light settings) on 16 vCPUs (Intel Xeon), summing to 5.9 min.", "r²SCAN relaxation, 2 runs (24 atoms): 26 s (96 k-points, 5 steps) and 37 s (243 k-points, 4 steps) on 16 vCPUs (Intel Xeon).", "r²SCAN single point with band energies (24 atoms, 120 k-points, bands at 164 k-points): 45 s on 16 vCPUs (Intel Xeon).", "r²SCAN single point with density of states (24 atoms, 54 k-points, 432-point k-mesh for the density of states): 1.7 min on 16 vCPUs (Intel Xeon).", "r²SCAN+SOC single point with density of states (24 atoms, 54 k-points, 432-point k-mesh for the density of states): 1.8 min on 16 vCPUs (Intel Xeon).", "Together these used 3.1 vCPU-hours."]}}